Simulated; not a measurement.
{"formula": "LaPdGa2Ge", "space_group": "Imm2", "property": "relaxed structure and formation energy", "method": {"name": "r²SCAN", "program": "dft", "known_error": "On alloys and other crystals with few anions or none in our tests, it missed measured formation enthalpies by 0.05 eV per atom and volumes by 1.5% on average. Its competing phases and elements may have used any of our builds. Put on one zero, their energies agreed within 0.13 meV per atom in nine of ten, but about one magnetic run in fifty ended in another state."}, "notes": ["A learned potential took the relaxation's first steps, and DFT finished it. No distortion of lower symmetry was looked for, except any that an order of spins or orbitals brings, so the crystal may be unstable against one.", "The hull is built from a list of measured and predicted phases of these elements, in the same method. Most of those were relaxed by a learned potential and then loosely by DFT, which in a few left the potential's cell as it was.", "In our tests the cohesive energies of 22 transition metals missed by 0.4 eV per atom on average, and a compound carries its elements' errors in proportion.", "The states at the Fermi level are averaged over about 0.1 eV.", "A label such as Ga1 counts that element's sites, in the structure's order.", "Our list of phases has no other structure of this formula, so none was compared."], "structure": {"cell": {"a": 4.235, "b": 4.306, "c": 10.732}, "sites": [["La", "2a", 0, 0, 0], ["Pd", "2b", 0, 0.5, 0.2532], ["Ga", "2a", 0, 0, 0.6202], ["Ga", "2b", 0, 0.5, 0.7462], ["Ge", "2a", 0, 0, 0.3852]], "relaxed_in": "r²SCAN", "before_relaxation": {"source": "a calculated one from the Alexandria database", "space_group": "Imm2", "cell": {"a": 4.251, "b": 4.34, "c": 10.811}, "sites": [["La", "2a", 0, 0, 0], ["Pd", "2b", 0, 0.5, 0.2547], ["Ga", "2a", 0, 0, 0.6201], ["Ga", "2b", 0, 0.5, 0.7462], ["Ge", "2a", 0, 0, 0.386]]}}, "values": {"formation_energy_eV_per_atom": -0.768, "energy_above_hull_meV_per_atom": 13, "cohesive_energy_eV_per_atom": 4.29, "band_gap_eV": 0.0, "states_at_fermi_level_per_eV_per_atom": 0.24, "unenhanced_sommerfeld_coefficient_mJ_per_K2_per_mol_of_atoms": 0.56, "density_g_per_cm3": 7.76, "volume_Å3_per_atom": 19.57, "magnetic_order": "none", "dimensions_of_bonding": 3, "is_polar": true, "nearest_neighbours_Å": {"Ga–Ge": 2.52, "Ga–Ga": 2.54, "Pd–Ga": 2.55, "La–Ge": 3.26}, "neighbours": {"La": "4 Ge at 3.26 Å, 8 Ga (4 at 3.28, 2 at 3.39 and 2 at 3.47 Å) and 4 Pd (2 at 3.39 and 2 at 3.47 Å)", "Pd": "6 Ga (2 at 2.55 and 4 at 3.02 Å), 2 Ge at 2.58 Å and 4 La (2 at 3.39 and 2 at 3.47 Å) [distorted cuboctahedron]", "Ga1": "1 Ge at 2.52 Å, 2 Ga at 2.54 Å, 2 Pd at 2.55 Å and 4 La at 3.28 Å", "Ga2": "2 Ga at 2.54 Å, 2 Ge at 2.59 Å, 4 Pd at 3.02 Å and 4 La (2 at 3.39 and 2 at 3.47 Å) [distorted cuboctahedron]", "Ge": "3 Ga (1 at 2.52 and 2 at 2.59 Å), 2 Pd at 2.58 Å and 4 La at 3.26 Å"}, "lowest_mixture_of_other_formulas": [{"formula": "LaPdGe2", "space_group": "Cmcm", "share_of_atoms": 0.4, "formation_energy_eV_per_atom": -0.885, "structure_is_by_analogy": true}, {"formula": "LaPdGa3", "space_group": "Cmcm", "share_of_atoms": 0.333, "formation_energy_eV_per_atom": -0.816, "structure_is_by_analogy": true}, {"formula": "LaPdGa6", "space_group": "P4/mmm", "share_of_atoms": 0.267, "formation_energy_eV_per_atom": -0.581, "structure_is_from": "the Materials Project"}], "energy_above_that_mixture_meV_per_atom": 13}, "notes_on_the_results": {"notes": ["The formation energy is relative to double hcp La, fcc Pd (ferromagnetic in r²SCAN, unlike the real metal; the moments lower that metal by about 10 meV per Pd atom), α-Ga and diamond Ge.", "No lower state came from starting with parallel spins."]}, "run_times": {"relaxation_and_ground_state": ["The learned potential PET-MAD, first guess at the structure, which DFT may not use (5 atoms): 14 s on 4 vCPUs (AMD EPYC).", "r²SCAN single point, 5 runs (5 atoms): from 9 s (120 k-points, spin-polarised) to 19 s (864 k-points) on 4 vCPUs (AMD EPYC), summing to 67 s.", "r²SCAN relaxation (5 atoms, 432 k-points, 5 steps): 19 s on 4 vCPUs (AMD EPYC).", "r²SCAN single point with band energies (5 atoms, 480 k-points, bands at 331 k-points): 25 s on 4 vCPUs (AMD EPYC).", "Together these used 8.3 vCPU-minutes."]}}